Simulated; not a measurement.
{"fragment": "AlClF", "formula": "AlClF", "face": "D0₂₃-ZrAl₃(110)", "about": "Part of a network of reactions for the thermal atomic layer deposition of ZrAl3 on itself. The slab was cut from the crystal at rev-vdW-DF2's lattice (a = 4.007, c = 17.296 Å), and is 8.6 Å thick, with its lowest 57% of atoms held and Al outermost. In rev-vdW-DF2 it had the lowest surface energy of 26 endings of 5 low-index faces that aren't polar, each in its smallest cell, at chemical potentials midway between those of the film's equilibria with its two neighbouring solids. In rev-vdW-DF2's tests of this slab with Cl, CO and an adatom, a finer k-mesh than the energies' moved an energy of adsorption by up to 0.03 eV (1.9%), a wider cell (where the site was the same) by 0.01 eV (0.7%), and more held layers by 0.05 eV (3.6%), where the percentages are of those energies' mean size. The film is taken to be this form of the crystal, though it may grow in another, or be amorphous.", "method": "Plane-wave PAW DFT. rev-vdW-DF2 made the structures and vibrations, from starts that learned potentials proposed, and r²SCAN+rVV10, optB88-vdW and RPBE are single points on those structures. optB88-vdW is close kin to rev-vdW-DF2, so their agreement shows little, and RPBE has no dispersion, so it binds large fragments too weakly. A star marks what is adsorbed. Each fragment is alone in its cell on a clean face, where a film that grows is crowded and rough. Energies are electronic, with no zero-point energy unless they say so. The slab is Al66Zr18, with its lowest 48 atoms held, in a cell of 1.47 nm² by 25 Å, with a dipole correction. Its k-mesh is 2×2 shifted for structures and 3×3 shifted for energies, which are extrapolated from a Gaussian smearing of 0.2 eV. Each energy had a search for lower electronic states. rev-vdW-DF2's also tested for a magnet, and the other methods have spin only where it found one. Free molecules and solids were relaxed in rev-vdW-DF2 too, in cells and meshes of their own, and each method has one cutoff for them and the slab. Atoms count as bonded within 1.22 times the sum of their covalent radii plus 0.1 Å, and hollows of different stacking aren't told apart. Wavenumbers are with the slab held still, so by the reduced mass the stretch of a bond to one of its atoms is too low, by up to about half where that atom is much the lighter.", "search": "The learned potential PET-MAD relaxed 112 starts, which were made by docking it at random sites. It then tried 64 changes to the lowest. Another learned potential relaxed 144 more starts. DFT relaxed 4 of the proposed structures.", "known_errors": ["Against 9 binding energies of H, O and small molecules on Ru, Rh and Ir, derived from measurements, the mean absolute error was 0.33 eV (29% of the mean size) in rev-vdW-DF2, 0.49 (43%) in r²SCAN+rVV10, 0.33 (29%) in optB88-vdW and 0.29 (25%) in RPBE. In rev-vdW-DF2, all of them were too strong. RPBE's error is mostly that of NH₃ and two alkanes, which it binds too weakly or not at all. In rev-vdW-DF2, 7 differences between them of over 0.2 eV (0.61 on average) were 25% off, and 100% had the right sign. So rev-vdW-DF2 missed our pass mark (0.2 eV and 25%, with differences under 50% off and 85% right in sign). Trends between faces are barely tested. No measured case had a halogen, a precursor or a large ligand, or was on Mo or a compound.", "In all 26 whole reactions that were checked against tabulated enthalpies (of metal halides, carbonyls and RuO₄), all four methods put the way from the gaseous precursor to the film too far uphill, by a mean 1.6 to 1.9 eV a molecule (47% to 57% of the mean size). Their spread doesn't show this error, and how it's shared among the steps is unknown.", "A random 75 early fragments were searched again, about three times as hard and from another seed. In rev-vdW-DF2 that found a state over 0.1 eV lower (3% of a mean formation energy) in 6 of them, by at most 0.8 eV. The larger ones among them had had about 50 to 65 starts on PET-MAD, where later ones have 112."], "first_starts_that_became_something_else_on_PET-MAD": {"AlF* + Cl*": 8, "AlCl* + F*": 3}, "formation_energy_eV": {"reaction": "Al(solid) + HCl(g) + HF(g) → AlClF* + H2(g)", "rev-vdW-DF2": -3.66, "r²SCAN+rVV10": -3.81, "optB88-vdW": -3.87, "RPBE": -3.15, "range": "0.72 eV, 20% of their mean size (0.21 eV without RPBE)", "signs": "agree"}, "in_rev-vdW-DF2": {"bonded": "Al to 4 Al and 1 Zr; F to 1 Al", "bonds_to_the_slab_Å": {"Al1–Zr(s)": [2.74], "Al1–Al(s)": [2.81, 2.96, 2.98, 3.14], "F3–Al(s)": [1.91]}, "own_bonds_Å": {"Al1–Cl2": 2.13, "Al1–F3": 1.84}, "bader_charge_e": -0.71, "bader_charges_e": {"Al1": 1.08, "Cl2": -0.81, "F3": -0.97}, "work_function_eV": {"clean": 4.21, "with_it": 4.6}, "d_band_centre_of_the_bonded_atoms_when_clean_eV": 1.24, "largest_move_of_a_slab_atom_Å": 0.18, "poses_and_their_eV_above_it_on_the_structures_mesh": [["Al to 4 Al and 1 Zr; F to 1 Al", 0.0], ["Al to 4 Al and 1 Zr; F to 1 Al", 0.06], ["Al to 4 Al and 1 Zr; Cl to 1 Al", 0.12]], "structure_Å": "Al1 0.00 0.00 1.23; Cl2 0.96 0.22 3.12; F3 -1.79 0.13 1.62; Zr(s) 0.32 -0.12 -1.48; Al(s) 2.83 -0.60 0.00; Al(s) 0.80 -2.61 0.03; Al(s) -2.40 0.38 -0.18; Al(s) -0.25 2.50 -0.33"}, "run_times": ["a search for a fragment's poses with the learned potential PET-MAD (87 atoms): 367 s on 16 vCPUs (Intel Xeon).", "relaxations with a learned potential, and not DFT (87 atoms): 15 s on one shared H100.", "rev-vdW-DF2 relaxation of a slab, 5 runs (84 to 87 atoms): 34 to 106 s each on 16 vCPUs (AMD EPYC, Intel Xeon).", "rev-vdW-DF2 single point on a slab, with a search for lower electronic states, 3 runs (84 to 87 atoms): 63 to 272 s each on 16 vCPUs (AMD EPYC, Intel Xeon).", "r²SCAN+rVV10 single point on a slab, with a search for lower electronic states, 2 runs (84 to 87 atoms): 99 to 141 s each on 16 vCPUs (AMD EPYC, Intel Xeon).", "optB88-vdW single point on a slab, with a search for lower electronic states, 2 runs (84 to 87 atoms): 56 to 84 s each on 16 vCPUs (AMD EPYC, Intel Xeon).", "RPBE single point on a slab, with a search for lower electronic states, 2 runs (84 to 87 atoms): 21 to 31 s each on 16 vCPUs (AMD EPYC).", "rev-vdW-DF2 force constants of an adsorbate by finite differences in the DFT code (87 atoms): 669 s on 16 vCPUs (Intel Xeon)."]}